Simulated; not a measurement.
{"formula": "SrCaV(PO4)2", "space_group": "P-1", "property": "band gap", "method": {"name": "HSE06, without phonons or spin–orbit coupling", "program": "dft", "known_error": "In our tests on seven magnetic oxides of Ti or V, HSE06's gap was 0.9 to 2.2 eV wider than the measured one."}, "notes": ["Whether the gap is direct is judged in the zone of the magnetic cell, which is twice as large as the crystal's primitive cell and folds its bands.", "Excitations within a partly filled d shell can absorb light far below this gap.", "The remaining notes are on the crystal's structure and ground state.", "r²SCAN+U can choose the wrong magnetic order, or give one to a crystal that really has none."], "structure": {"cell": {"a": 5.669, "b": 6.832, "c": 9.48, "alpha": 109.39, "beta": 101.53, "gamma": 97.84}, "sites": [["Sr", "2i", 0.2256, 0.1981, 0.4365], ["Ca", "2i", 0.5218, 0.4288, 0.1664], ["V", "2i", 0.1438, 0.8541, 0.0612], ["P", "2i", 0.1236, 0.5856, 0.2795], ["P", "2i", 0.3457, 0.032, 0.7976], ["O", "2i", 0.0965, 0.4178, 0.1162], ["O", "2i", 0.1004, 0.4602, 0.6597], ["O", "2i", 0.1386, 0.965, 0.8693], ["O", "2i", 0.1563, 0.8061, 0.2689], ["O", "2i", 0.2384, 0.0165, 0.6341], ["O", "2i", 0.361, 0.5649, 0.3821], ["O", "2i", 0.4605, 0.1094, 0.1998], ["O", "2i", 0.4975, 0.2597, 0.9088]], "relaxed_in": "r²SCAN+U (U = 1 eV on V)", "starting_structure": "a calculated one from the Materials Project"}, "values": {"band_gap_eV": 3.96, "gap_type": "direct", "least_direct_gap_eV": 3.96, "sizes_of_the_largest_moments_within_atomic_spheres_μB": {"V": 2.23}}, "ground_state": {"method": "r²SCAN+U", "program": "dft", "energy_above_hull_meV_per_atom": 29, "band_gap_eV": 2.99, "magnetic_order": "antiferromagnetic"}, "run_times": {"this_property": ["HSE06 single point with band energies (52 atoms, 12 k-points, bands at 6 k-points, spin-polarised): 2.0 min on 32 vCPUs (AMD EPYC)."]}}